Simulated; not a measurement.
{"material": "amorphous SiO₂/largely crystalline HfO₂ with an oxide layer of 50% Hg and 50% Lu", "family": "dipole layers between amorphous silica and largely crystalline hafnia", "design": {"dopant": "Lu", "codopant": "Hg", "share": 50}, "added_cations_1e14_per_cm2": {"Hg": 3.63, "Lu": 3.63}, "method": "Learned potentials made this structure. NEP89 quenched the two films, and PET-MAD relaxed them, and then, with every mass set to 25 u, melted the middle of the stack at 5000 K, held it at 3200 K for 4.5 ps, cooled it to 1400 K in 9 ps and then to 100 K, and relaxed it. r²SCAN at 500 eV (PAW, Γ point, dipole correction) then relaxed it for up to 12 steps, towards 0.12 eV/Å. Atoms tagged 0 stayed where the potentials put them, and those tagged 2 moved as one body. The undoped stacks' and crystalline oxides' values were calculated beforehand in the DFT code, with the same PAW files. A threshold shift is the vacuum step of a blank, which is the same stack with a layer of HfO₂, less this stack's.", "check_against_measurements": "This method missed its check: for six elements, differences between mean shifts were 0.32 V off, where 0.25 was allowed and predicting no change gives 0.44. That supports a large change's direction, and not its size. The other quantities are unchecked. No measured shift was compared for Hg. No measured shift was compared for Lu.", "limits": "There is no silicon channel, gate metal or fixed charge, and the layer was put at the interface by hand. The potentials have no explicit long-range electrostatics. PET-MAD's energies favour large dipoles more than r²SCAN's do, so it probably exaggerates differences between layers. The slab's free faces can set its gap. The melt's height is fixed by an assumed volume for each oxide, which the added thickness mostly repeats.", "note": "This is one small glass. Its step scatters from glass to glass by 0.6 to 1.2 V, depending on the layer, so only the mean of many is a prediction. A state's shares are as the DFT code divides it among the atoms, and another division would give other shares.", "zero_of_the_shifts": "The blank only adds HfO₂ to HfO₂, which should shift nothing, yet its vacuum step lies 0.26 ± 0.05 V from that of the stack with no layer, for an unknown cause. So the zero of these shifts is unsure by about that much, and those from the blank were mostly more negative than the measured ones.", "r2SCAN": {"vacuum_step_hafnia_less_silica_eV": 0.636, "slab_gap_eV": 1.161, "highest_filled_state_shares": {"O": 0.93, "Si": 0.0, "Hf": 0.06, "Lu": 0.0, "Hg": 0.0}, "lowest_empty_state_shares": {"O": 0.49, "Si": 0.03, "Hf": 0.01, "Lu": 0.01, "Hg": 0.47}, "threshold_shift_V": -1.432, "largest_force_left_eV_per_angstrom": 0.416, "dopants": {"Hg": {"effective_coordination_number": 2.39, "oxygen_bond_angstrom": 2.082, "share_of_its_oxygens_on_Si": 0.7, "share_of_its_oxygens_on_Hf": 0.1}, "Lu": {"effective_coordination_number": 4.05, "oxygen_bond_angstrom": 2.111, "share_of_its_oxygens_on_Si": 0.81, "share_of_its_oxygens_on_Hf": 0.19}}, "Si_O_Si_bridges": 38, "oxygens_on_one_Si": 20, "O_O_bonds": 0}, "structure_from_the_learned_potentials": {"cell_angstrom": [10.5, 10.5, 29.0], "elements": "O Si O O Si O O O Si O O O Si Si O O Si O O Si Si Si O O O O O O O Si Si O O Si O Si Si O Si O O O O O O O Si O O Si O Si O Si O Si O O O Si O O O Si O O Si Si O O O O O O Hf O O Hf O Hf O Hf O O Hf O O O O O O Hf O O Hf Hf O O Hf O Hf O O O O O O Hf Hf Hf O Hf O Hf Hf O Hf O O O O Hf O O O Hf Hf O O Hf O O O Hf O O Hf O O O Hf O O O O Lu Hg Hg Lu O O O Hg O O O Hg Lu O O Lu O", "tags": "111010011110011110000000011011011100110100001000111110100110100100001011222122221211212122112121111122112111112221121122112212211222121112221221111111111111111111", "positions_angstrom": [[1.226, 9.841, 11.895], [10.379, 0.104, 11.407], [5.989, 6.173, 9.168], [5.727, 4.44, 7.417], [6.466, 9.498, 13.794], [9.86, 3.636, 6.018], [4.069, 10.345, 7.756], [7.497, 7.959, 10.525], [5.758, 9.023, 16.648], [6.843, 3.809, 9.755], [0.426, 7.657, 13.167], [3.89, 1.062, 5.414], [5.192, 7.603, 6.202], [7.046, 2.003, 12.992], [3.52, 4.01, 16.048], [3.208, 5.861, 9.363], [1.651, 6.518, 9.401], [2.062, 2.992, 5.766], [9.553, 6.292, 6.176], [6.739, 4.906, 8.575], [4.602, 10.347, 6.211], [10.162, 10.208, 6.643], [0.714, 2.523, 7.954], [4.682, 3.587, 5.33], [3.867, 2.398, 7.672], [5.899, 6.385, 11.953], [3.806, 5.438, 13.809], [0.279, 1.008, 5.846], [8.708, 2.039, 9.186], [8.521, 8.701, 9.513], [3.622, 2.554, 6.053], [0.819, 5.61, 10.42], [5.736, 5.354, 15.382], [6.058, 7.797, 11.293], [6.201, 0.14, 6.378], [4.479, 6.776, 9.045], [1.606, 8.75, 13.186], [0.449, 1.3, 10.412], [4.22, 1.172, 8.698], [3.411, 0.873, 10.027], [7.399, 4.626, 5.442], [4.439, 8.884, 5.504], [8.222, 4.952, 7.889], [5.248, 6.187, 5.407], [5.862, 1.468, 9.096], [1.017, 6.368, 7.883], [5.783, 4.693, 5.825], [9.318, 7.638, 8.511], [8.438, 5.788, 13.329], [2.524, 2.7, 16.078], [5.758, 2.963, 13.397], [4.102, 5.438, 15.42], [9.794, 0.75, 12.736], [8.778, 4.847, 6.342], [4.776, 8.005, 10.169], [7.301, 9.563, 6.881], [8.658, 9.953, 6.102], [5.385, 9.402, 15.093], [3.49, 1.389, 16.023], [10.303, 7.266, 7.267], [7.185, 1.817, 11.38], [10.142, 0.188, 8.198], [4.367, 7.405, 7.572], [7.163, 2.203, 9.801], [7.586, 9.566, 8.484], [0.325, 8.695, 6.613], [10.347, 1.604, 8.965], [0.586, 2.57, 6.338], [8.735, 5.271, 17.97], [6.732, 8.081, 6.479], [9.423, 9.606, 10.534], [1.885, 8.08, 9.664], [8.784, 9.425, 21.656], [5.285, 6.702, 21.855], [1.786, 8.176, 23.241], [6.779, 8.176, 19.551], [3.527, 1.78, 23.665], [0.032, 0.34, 22.135], [5.278, 4.172, 21.659], [0.032, 5.588, 22.142], [0.25, 3.796, 12.857], [5.287, 8.175, 23.246], [3.634, 2.917, 19.464], [8.732, 2.645, 17.939], [7.033, 0.338, 22.142], [6.805, 7.835, 16.786], [7.031, 1.778, 23.67], [1.541, 7.806, 18.445], [0.035, 9.471, 23.608], [1.783, 6.701, 21.853], [7.763, 8.687, 14.153], [8.869, 3.959, 19.536], [1.782, 1.452, 21.849], [0.039, 10.221, 20.029], [8.779, 2.924, 23.246], [0.065, 6.406, 17.994], [3.551, 0.137, 19.987], [10.249, 6.771, 16.158], [7.166, 1.503, 18.364], [5.312, 5.725, 18.242], [1.779, 2.924, 23.242], [7.038, 9.471, 23.618], [0.142, 2.704, 19.539], [1.618, 2.728, 17.446], [3.535, 7.032, 23.665], [10.042, 1.51, 15.868], [5.808, 2.804, 17.632], [5.271, 4.013, 19.454], [10.458, 1.433, 17.775], [3.382, 6.655, 18.34], [0.032, 1.777, 23.666], [3.533, 5.589, 22.14], [8.784, 6.702, 21.854], [1.905, 9.463, 19.52], [1.881, 3.824, 19.455], [8.782, 1.455, 21.853], [7.218, 6.586, 18.353], [9.153, 7.676, 18.759], [3.537, 9.474, 23.617], [0.036, 7.029, 23.669], [7.008, 2.852, 19.858], [8.636, 9.361, 19.571], [5.29, 9.422, 21.66], [5.283, 1.451, 21.856], [7.142, 5.369, 20.045], [8.786, 8.175, 23.243], [7.032, 5.587, 22.143], [10.493, 5.292, 19.99], [3.665, 8.104, 19.788], [3.532, 0.338, 22.139], [7.023, 4.22, 23.62], [1.789, 9.423, 21.655], [1.827, 5.288, 18.067], [5.279, 2.926, 23.245], [6.955, 0.179, 20.026], [8.796, 0.131, 18.075], [5.156, 9.437, 19.508], [8.774, 4.174, 21.662], [7.037, 7.028, 23.671], [1.78, 4.173, 21.659], [10.192, 2.228, 14.026], [0.025, 4.22, 23.616], [3.528, 4.223, 23.617], [3.499, 5.368, 20.025], [8.251, 2.812, 13.7], [2.824, 9.941, 16.173], [3.171, 3.196, 11.08], [5.641, 2.728, 15.571], [9.312, 7.354, 14.444], [1.634, 9.532, 14.583], [1.603, 2.699, 14.757], [3.046, 8.371, 12.607], [2.056, 4.628, 13.212], [6.073, 10.338, 17.6], [3.466, 6.623, 16.277], [1.53, 10.468, 17.782], [9.812, 5.689, 11.791], [6.428, 5.092, 13.431], [4.318, 8.749, 17.458], [5.834, 9.044, 12.339], [3.064, 9.327, 10.761], [6.739, 0.588, 13.688]]}, "structure_after_r2SCAN": {"cell_angstrom": [10.5, 10.5, 29.0], "elements": "O Si O O Si O O O Si O O O Si Si O O Si O O Si Si Si O O O O O O O Si Si O O Si O Si Si O Si O O O O O O O Si O O Si O Si O Si O Si O O O Si O O O Si O O Si Si O O O O O O Hf O O Hf O Hf O Hf O O Hf O O O O O O Hf O O Hf Hf O O Hf O Hf O O O O O O Hf Hf Hf O Hf O Hf Hf O Hf O O O O Hf O O O Hf Hf O O Hf O O O Hf O O Hf O O O Hf O O O O Lu Hg Hg Lu O O O Hg O O O Hg Lu O O Lu O", "tags": "111010011110011110000000011011011100110100001000111110100110100100001011222122221211212122112121111122112111112221121122112212211222121112221221111111111111111111", "positions_angstrom": [[1.287, 9.858, 11.872], [10.359, 0.004, 11.437], [5.992, 6.169, 9.167], [5.727, 4.44, 7.417], [6.464, 9.505, 13.66], [9.86, 3.636, 6.018], [4.069, 10.345, 7.756], [7.496, 7.947, 10.499], [5.843, 8.976, 16.49], [6.835, 3.785, 9.738], [0.325, 7.681, 13.012], [3.89, 1.062, 5.414], [5.192, 7.603, 6.202], [7.135, 1.988, 12.924], [3.565, 4.007, 15.883], [3.236, 5.821, 9.342], [1.699, 6.486, 9.378], [2.062, 2.992, 5.766], [9.553, 6.292, 6.176], [6.739, 4.906, 8.575], [4.602, 10.347, 6.211], [10.162, 10.208, 6.643], [0.714, 2.523, 7.954], [4.682, 3.587, 5.33], [3.867, 2.398, 7.672], [5.951, 6.425, 11.972], [3.888, 5.481, 13.682], [0.279, 1.008, 5.846], [8.719, 2.056, 9.132], [8.513, 8.683, 9.496], [3.622, 2.554, 6.053], [0.876, 5.542, 10.373], [5.809, 5.322, 15.247], [6.078, 7.816, 11.281], [6.201, 0.14, 6.378], [4.479, 6.776, 9.045], [1.552, 8.702, 13.173], [0.386, 1.216, 10.407], [4.22, 1.172, 8.698], [3.342, 0.96, 10.042], [7.399, 4.626, 5.442], [4.439, 8.884, 5.504], [8.222, 4.952, 7.889], [5.248, 6.187, 5.407], [5.833, 1.438, 9.129], [1.017, 6.368, 7.883], [5.783, 4.693, 5.825], [9.318, 7.638, 8.511], [8.598, 5.709, 13.234], [2.463, 2.782, 15.961], [5.837, 2.942, 13.25], [4.183, 5.438, 15.304], [9.807, 0.66, 12.763], [8.778, 4.847, 6.342], [4.796, 7.984, 10.151], [7.301, 9.563, 6.881], [8.658, 9.953, 6.102], [5.403, 9.37, 14.936], [3.327, 1.438, 15.612], [10.303, 7.266, 7.267], [7.288, 1.757, 11.32], [10.142, 0.188, 8.198], [4.367, 7.405, 7.572], [7.181, 2.188, 9.77], [7.586, 9.566, 8.484], [0.325, 8.695, 6.613], [10.347, 1.604, 8.965], [0.586, 2.57, 6.338], [8.807, 5.207, 17.758], [6.732, 8.081, 6.479], [9.441, 9.542, 10.524], [1.952, 8.037, 9.701], [8.869, 9.396, 21.461], [5.369, 6.673, 21.661], [1.87, 8.147, 23.046], [6.859, 8.138, 19.313], [3.611, 1.751, 23.47], [0.116, 0.311, 21.94], [5.362, 4.144, 21.464], [0.116, 5.56, 21.947], [0.851, 3.345, 12.212], [5.371, 8.146, 23.051], [3.712, 2.886, 19.267], [8.864, 2.556, 17.778], [7.117, 0.309, 21.948], [6.93, 7.809, 16.54], [7.115, 1.749, 23.475], [1.615, 7.755, 18.273], [0.119, 9.442, 23.414], [1.867, 6.672, 21.658], [7.743, 8.623, 13.848], [8.936, 3.916, 19.354], [1.866, 1.423, 21.654], [0.125, 10.277, 19.747], [8.863, 2.896, 23.051], [0.159, 6.341, 17.835], [3.64, 0.096, 19.778], [10.4, 6.656, 15.962], [7.256, 1.455, 18.179], [5.389, 5.678, 18.044], [1.864, 2.895, 23.048], [7.122, 9.442, 23.424], [0.218, 2.631, 19.45], [1.646, 2.67, 17.358], [3.619, 7.003, 23.47], [10.158, 1.261, 15.78], [5.877, 2.736, 17.446], [5.342, 3.984, 19.295], [10.561, 1.276, 17.848], [3.459, 6.614, 18.184], [0.116, 1.748, 23.471], [3.617, 5.56, 21.945], [8.868, 6.673, 21.66], [2.019, 9.394, 19.365], [1.956, 3.791, 19.308], [8.866, 1.426, 21.658], [7.299, 6.526, 18.156], [9.227, 7.631, 18.531], [3.621, 9.445, 23.422], [0.12, 7.0, 23.475], [7.082, 2.821, 19.653], [8.696, 9.293, 19.389], [5.374, 9.393, 21.465], [5.367, 1.422, 21.661], [7.235, 5.341, 19.835], [8.87, 8.146, 23.048], [7.116, 5.558, 21.949], [10.57, 5.247, 19.77], [3.745, 8.059, 19.622], [3.616, 0.309, 21.944], [7.107, 4.191, 23.425], [1.873, 9.394, 21.461], [1.925, 5.236, 17.884], [5.363, 2.897, 23.05], [7.036, 0.134, 19.819], [8.848, 0.04, 17.874], [5.238, 9.396, 19.346], [8.858, 4.145, 21.467], [7.121, 6.999, 23.476], [1.864, 4.144, 21.464], [10.217, 2.102, 14.118], [0.109, 4.191, 23.421], [3.612, 4.194, 23.422], [3.584, 5.316, 19.831], [8.364, 2.817, 13.596], [2.934, 9.925, 16.01], [2.358, 2.381, 11.223], [5.625, 2.655, 15.434], [9.301, 7.353, 14.419], [1.518, 9.483, 14.557], [1.381, 3.078, 14.761], [2.998, 8.266, 12.64], [2.238, 4.656, 13.032], [6.154, 10.322, 17.372], [3.535, 6.633, 16.113], [1.693, 10.422, 17.623], [9.889, 5.634, 11.702], [6.562, 5.044, 13.353], [4.422, 8.694, 17.302], [5.744, 9.137, 12.202], [3.155, 9.244, 10.852], [6.818, 0.584, 13.628]]}, "run_times": ["melt and quench of 2 cells with the learned potential PET-MAD, 64 runs (162 atoms): 2,402 to 5,779 s each on 4 vCPUs (AMD EPYC, Intel Xeon).", "r²SCAN relaxation, 122 runs (162 atoms): 155 to 1,559 s each on 16 vCPUs (AMD EPYC, Intel Xeon).", "HSE06 single point, 3 runs (162 atoms): 502 to 911 s each on 16 vCPUs (AMD EPYC, Intel Xeon)."]}